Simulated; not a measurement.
{"title": "A matched pair for the selective deposition of HfO₂: Hf(OiPr)₄, with no inhibitor, on Cu(111) and on AlN", "precursor": "Hf(OiPr)₄ [tetraisopropoxohafnium]", "series": ["Selective deposition: each precursor, with no inhibitor, on two surfaces. The first is bare Cu(111), and the second is AlN(0001), with NH₂ on three in four of the top Al atoms and NH₃ on the rest", "Selective deposition: Hf(OiPr)₄ [tetraisopropoxohafnium], with no inhibitor, on two surfaces. The first is bare Cu(111), and the second is each member in turn"], "method": "Plane-wave PAW DFT, on periodic slabs. Learned potentials quenched any glass and proposed the poses and paths, and r²SCAN+rVV10 refined the lowest, so it gives the structures, bond lengths and charges. The other functionals' energies are single points on those structures, with hybrids only where the slab has a gap. A lower pose or path may exist, and only a few sorts of first reaction were searched.", "known_errors": "Such calculations failed our test of whether they predict a measured selectivity. A kinetic rule, which we fixed beforehand, turned their energies into a call of growth on one surface, on the other, or with no selectivity. It was right for 22 of 50 published cases (44%), where always saying “no selectivity” is right for 25. Of the 25 selective cases it got 6 and had 3 backwards, and it called 9 of the other 25 selective. Where all the functionals agreed it was right for 19 of 38. On 24 further cases it got 11, as does that same guess. This tests the slabs, the energies and that rule together, and says nothing of any one energy's accuracy. The simpler comparisons of rates that are given here weren't tested themselves, and neither they nor the methods' agreement should be read as a forecast of whether or where a film grows. Each surface is one small, ideal patch, which is taken to stay as it is. A rate is that of the most reactive site that was found, however scarce, so a face with few such sites can seem as reactive as one with many. Steps, grain boundaries, dirt, later reactions, the precursor's decomposition in the gas and the growth of nuclei are left out, so a ratio of first steps' rates isn't a film's selectivity. This method's transition states missed our check against measurements: r²SCAN+rVV10 put 18 of 19, mostly of small molecules on silicon and metals, lower against the gas than experiments do, and was off by 0.38 eV on average (76% of their mean size, or 3.7 decades in a rate at 250 °C), and rev-vdW-DF2 by 0.30 eV (59%). A second check judged r²SCAN+rVV10's mean errors by pass marks that we fixed beforehand. Its measurements are mostly of small molecules, and its desorptions mostly of weakly bound ones, near 200 K. The 55 free-energy barriers to desorption from metals were 22% off, mostly too high, which passes, but is no better than guessing one value for all (rev-vdW-DF2 was 30% off, mostly too low, and misses). Without Au and Ag r²SCAN+rVV10's error is 32%, which would miss. The 31 on bare oxides and graphite were 18% off, which passes (rev-vdW-DF2 was 29% off, and misses). The 20 prefactors of desorption were 1.5 decades off, mostly too high, which only just passes, but is no better than guessing one value for all. The 16 free-energy barriers to a first reaction on metals were 26% off, mostly too low, which misses (rev-vdW-DF2 was 26% off, mostly too low, and misses). The 14 free-energy barriers to a layer's decomposition on metals were 51% off, mostly too high, which misses, and is no better than guessing one value for all (rev-vdW-DF2 was 50% off, and misses). The worst was four times too high, in a perfect layer that left its fragments no free site, and 3 more layers gave no value. The 10 chances that a precursor reacts at a collision were 4.2 decades off, too high in 8, which misses, and is no better than guessing one value for all (rev-vdW-DF2 was 4.0 decades off, too high in 8, and misses). About half of those references are our estimates from the dose that saturates a face, whereas the calculation is for its best site. The 12 chances that H₂ or CH₄ reacts at a collision with a metal were 1.6 decades off, too high in 12, which passes (rev-vdW-DF2 was 1.0 decades off, too high in 10, and passes). The 43 full layers' densities were 27% off, which misses. On metals the outcome was right for 42 of 43 molecules that react on heating, and 18 of 27 that leave whole, which misses. Another 5 of its slowest cases hadn't ended. No rate was checked for a precursor of Mo, Ru or Hf, on a native oxide, or for any precursor on a layer.", "definitions": "Energies are electronic ones, in eV, with no zero-point term. A binding energy, a top and a reaction energy count from the surface and the molecule apart, and are negative where they lie lower. A reaction's top is its highest saddle, or what stands in for one, and its products may lie higher still. Its barrier is that top above the whole molecule's bound state, as it's given. No barrier was searched between that state and the gas or a path's start, so the desorption barrier is taken as the binding's size. A reaction's values are those of the site where its path was followed, and its product may lie lower at another. A table of the fastest reaction's rates takes each method's own fastest at each temperature. A star marks what is bound to the surface, and ·H a molecule or ligand that has taken up a hydrogen.", "rates": {"about": "Rates are by transition-state theory, from each named method's energies on r²SCAN+rVV10's structures, with a value for each temperature. The spread is the range of the methods' logarithms. rev-vdW-DF2 and optB88-vdW are close kin, so their agreement shows little. Gases are ideal, with their translation, rigid rotation, symmetry number and spin. Calculated vibrations are r²SCAN+rVV10's harmonic ones, of the whole molecule and of the surface's light atoms that it engages. A small imaginary one counts as real, and any under 50 cm⁻¹ is raised to that. Every site is taken to cover 0.2 nm², to match the calculated one, to ignore its neighbours and to trap each molecule that strikes it while it's empty. Desorption follows from that by detailed balance. “At once” marks a constant over kT/h, about 10¹³ s⁻¹, where this theory fails and no spread is given. A reaction's rate is how fast an unreacted site is converted for good, if that were its only reaction. A product can fall back until its by-product leaves, or until a further step uses it up, which is assumed to take a second. Only the time that a site spends unreacted is counted, so a rate can exceed that step's. An H atom that splits off an arriving molecule on a metal is assumed not to return. The rate includes the wait for a molecule, so it can't exceed the collisions, and methods that all reach that limit may still differ on the barrier. Tunnelling, other conformers and a weakly bound molecule's free gliding are left out, so the spread isn't the whole error. These are single steps on an ideal face, and not rates of growth.", "celsius": [150, 250, 350], "pressures_Pa": {"precursor": 10}}, "surfaces": {"Cu(111)": {"is": "bare Cu(111)", "work_function_eV": {"r²SCAN+rVV10": 4.94}}, "AlN": {"is": "AlN(0001), with NH₂ on three in four of the top Al atoms and NH₃ on the rest", "note": "The slab is undoped, so the field of the crystal's spontaneous polarisation isn't screened by carriers. Its lowest empty level lies at its back, which narrows its gap and can take an adsorbate's electron.", "slab's_band_edges_from_the_vacuum_eV": {"r²SCAN+rVV10": {"highest_filled": -5.23, "lowest_empty": -2.34}, "HSE06-D3(BJ)": {"highest_filled": -5.87, "lowest_empty": -2.4}}}}, "precursor_on_the_clean_surfaces": {"Cu(111)": {"cell": "1.48 nm², 108 atoms before the gas, 3×3 k-points and 540 eV", "whole_molecule": {"held_by": "2 bonds between its O and the face's Cu and 3 bonds between its Hf and the face's Cu", "shortest_distances_Å": {"its O to the face's Cu": 2.12, "its Hf to the face's Cu": 3.16}, "its_most_stretched_bond": "Hf–O, by 4%", "bader_charge_of_the_bound_molecule_e": -0.06, "binding_energy_eV": {"r²SCAN+rVV10": -1.99, "rev-vdW-DF2": -1.39, "optB88-vdW": -1.7, "spread": "0.60 eV (30%)"}, "vibrations": "calculated", "desorption": {"log10_prefactor_per_second_at_250_C": 19.8, "log10_rate_constant_per_second": {"r²SCAN+rVV10": [-3.6, 0.9, 3.9], "rev-vdW-DF2": [3.6, 6.7, 8.8], "optB88-vdW": [-0.1, 3.7, 6.2], "spread": [7.2, 5.8, 4.9]}}}, "fastest_reaction_by_r²SCAN+rVV10_at_250_C": {"equation": "Hf(OiPr)₄ → C₁₂H₂₇HfO₄* + H*, by C–H scission", "doubts": ["Some of these results are doubtful; see the notes after them."], "sort": "scission of one of its C–H bonds", "lengths_at_its_top_Å": {"C–H, parting": 1.74}, "bader_charge_of_the_gas's_atoms_at_its_end_e": 0.19, "barrier_eV": {"r²SCAN+rVV10": 0.97, "rev-vdW-DF2": 0.99, "optB88-vdW": 1.01, "spread": "0.04 eV (4%)"}, "top_eV": {"r²SCAN+rVV10": -1.02, "rev-vdW-DF2": -0.4, "optB88-vdW": -0.69, "spread": "0.62 eV (61%)"}, "reaction_energy_eV": {"r²SCAN+rVV10": -1.32, "rev-vdW-DF2": -0.68, "optB88-vdW": -0.97, "spread": "0.64 eV (48%)"}, "vibrations": "calculated", "log10_prefactor_per_second_at_250_C": 12.4, "notes_on_the_results": {"doubts": ["By r²SCAN+rVV10 at 250 °C its H could return within a second, so its rate holds only if that H is carried off."]}}, "log10_rate_of_the_fastest_reaction_per_site_per_second": {"r²SCAN+rVV10": [2.7, 3.9, 4.0], "rev-vdW-DF2": [2.3, 1.7, 0.9], "optB88-vdW": [2.2, 3.7, 3.2], "spread": [0.5, 2.2, 3.1]}, "other_reactions": [{"equation": "Hf(OiPr)₄ → Hf(OiPr)₃* + OiPr*", "r²SCAN+rVV10": {"top_eV": -1.44, "reaction_energy_eV": -1.75}, "notes_on_the_results": {"doubts": ["At 250 °C its product mostly falls back."]}}]}, "AlN": {"cell": "1.00 nm², 144 atoms before the gas, 1×1 k-points and 540 eV", "doubts": ["Some of these results are doubtful; see the notes after them."], "whole_molecule": {"held_by": "1 bond between its Hf and the face's N and 4 hydrogen bonds between its O and the face's H", "shortest_distances_Å": {"its Hf to the face's N": 2.56, "its O to the face's H": 2.09}, "bader_charge_of_the_bound_molecule_e": -0.05, "binding_energy_eV": {"r²SCAN+rVV10": -1.41, "rev-vdW-DF2": -1.14, "optB88-vdW": -1.63, "HSE06-D3(BJ)": -1.43, "ωB97M-V": -1.57, "spread": "0.49 eV (35%)"}, "vibrations": "calculated", "desorption": {"log10_prefactor_per_second_at_250_C": 20.8, "log10_rate_constant_per_second": {"r²SCAN+rVV10": [5.2, 8.2, 10.2], "rev-vdW-DF2": [8.4, 10.8, 12.4], "optB88-vdW": [2.6, 6.1, 8.4], "HSE06-D3(BJ)": [4.9, 8.0, 10.0], "ωB97M-V": [3.2, 6.6, 8.9], "spread": [5.8, 4.7, 4.0]}}}, "fastest_reaction_by_r²SCAN+rVV10_at_250_C": {"equation": "N–H* + Hf(OiPr)₄ → N–Hf(OiPr)₃* + iPrOH", "doubts": ["Some of these results are doubtful; see the notes after them."], "sort": "exchange of its OiPr with the face's N–H", "lengths_at_its_top_Å": {"N–H, parting": 1.6, "H–O, forming": 1.01, "Hf–N, forming": 2.84}, "barrier_eV": {"r²SCAN+rVV10": 0.93, "rev-vdW-DF2": 1.0, "optB88-vdW": 0.96, "HSE06-D3(BJ)": 0.95, "ωB97M-V": 0.91, "spread": "0.09 eV (10%)"}, "top_eV": {"r²SCAN+rVV10": -0.48, "rev-vdW-DF2": -0.13, "optB88-vdW": -0.66, "HSE06-D3(BJ)": -0.48, "ωB97M-V": -0.66, "spread": "0.53 eV (110%)"}, "reaction_energy_with_the_by_product_in_the_gas_eV": {"r²SCAN+rVV10": -1.22, "rev-vdW-DF2": -0.91, "optB88-vdW": -1.25, "HSE06-D3(BJ)": -1.34, "ωB97M-V": -1.44, "spread": "0.53 eV (43%)"}, "desorption_barrier_of_the_by_product_eV": {"r²SCAN+rVV10": 0.42, "rev-vdW-DF2": 0.37, "optB88-vdW": 0.57, "HSE06-D3(BJ)": 0.4, "ωB97M-V": 0.44, "spread": "0.20 eV (48%)"}, "vibrations": "calculated", "log10_prefactor_per_second_at_250_C": 11.2, "notes_on_the_results": {"doubts": ["Another proposed path, which might be lower, came to nothing in DFT.", "On its path the molecule comes near its periodic image, so the values include that contact.", "A path with a saddle 0.35 eV lower was passed over, for its poorer product or its other stages."]}}, "log10_rate_of_the_fastest_reaction_per_site_per_second": {"r²SCAN+rVV10": [-0.5, -1.5, -2.2], "rev-vdW-DF2": [-4.5, -4.8, -4.9], "optB88-vdW": [0.3, 0.3, -0.6], "HSE06-D3(BJ)": [-0.5, -1.4, -2.1], "ωB97M-V": [0.8, 0.3, -0.6], "spread": [5.3, 5.1, 4.3]}, "notes_on_the_results": {"doubts": ["The bound molecule comes within 2.6 Å of its periodic image, so its energy includes that contact."]}}}, "comparison": {"about": "These are calculated steps on ideal slabs, and no forecast of whether or where a film grows, even where the methods agree. A rule that we built on such steps called 22 of 50 published cases of selective deposition rightly (44%), where always saying “no selectivity” gets 25. What follows comes from the same states as the rates above. The precursor's uptake is how often an empty site gains it for at least a second. Where the bound molecule stays that long, every collision is assumed to count, less any that a calculated saddle before that state turns back. Otherwise it's the collisions times the chance of its likeliest reaction that leaves its central atom there. It has a range where a product can fall back or carry that atom off, or where the whole molecule, if it ignored its neighbours, would fill most sites but leaves within a second, as the further step that uses that state up takes a second or no time. Where r²SCAN+rVV10 has a by-product leave within that second, its calculated exit is the further step, and gives no range.", "log10_of_the_precursor's_uptake_on_Cu(111)_over_that_on_AlN": {"r²SCAN+rVV10": [4.6, 5.5, 6.2], "rev-vdW-DF2": ["7.5 to 8.6", "6.5 to 8.2", "5.8 to 7.2"], "optB88-vdW": ["0.0 to 2.3", 3.6, 3.8], "spread": [7.5, 4.6, 3.4]}, "at_250_C": "By r²SCAN+rVV10, on Cu(111) the precursor is taken up by reacting (Hf(OiPr)₄ → C₁₂H₂₇HfO₄* + H*, by C–H scission), at about 10^4 s⁻¹. On Cu(111) that holds only if the H that it loses doesn't return, which is unlikely unless it reacts further, as the step is uphill in free energy even with that H gone as H₂. On AlN the precursor is taken up by reacting (N–H* + Hf(OiPr)₄ → N–Hf(OiPr)₃* + iPrOH), at about 10^-1 s⁻¹. On AlN that reaction may have an easier way than the one that is given, so the rate may be too low. Its calculated uptake is at least tenfold faster on Cu(111) by all 3 methods. It's over 1 s⁻¹ on both by optB88-vdW."}, "run_times": {"about": "Measured hours of all the calculations that this pair draws on, most of which other records share. A card is a GPU.", "programs": ["dft", "dft", "PET-MAD-S 1.6.0", "dft-python", "simple-dftd3 1.7"], "r²SCAN+rVV10": {"core_hours": 2356.45}, "rev-vdW-DF2": {"core_hours": 91.38}, "optB88-vdW": {"core_hours": 106.35}, "HSE06-D3(BJ)": {"core_hours": 12.24, "card_hours": 0.01}, "ωB97M-V": {"core_hours": 10.63, "card_hours": 0.01}, "searches, and other runs": {"core_hours": 342.75, "card_hours": 0.06}}}